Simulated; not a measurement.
{"formula": "AgGeF5", "space_group": "C2/c", "property": "elastic stiffness", "method": {"name": "r²SCAN, from the stresses under strains of about 1% with the atoms relaxed, at 0 K", "program": "dft", "known_error": "In our tests of r²SCAN on semiconductors and insulators without moments, the bulk modulus was typically 6% from the measured one (167 crystals), and the shear modulus 4%, mostly too high (57)."}, "notes": ["The constants are the independent ones, in Voigt's notation, with x along a and y in the plane of a and b.", "The first three moduli are a polycrystal's, as Hill's means of Reuss's and Voigt's bounds, and they give the sound speeds and the Debye temperature. The hydrostatic bulk modulus is a single crystal's, in the limit of zero pressure. The minimum conductivity is Cahill's estimate of what vibrations alone would carry in the same solid fully disordered, at high temperature, and isn't the crystal's.", "An elastically stable crystal can still have unstable vibrations.", "The remaining notes are on the crystal's structure and ground state.", "r²SCAN puts Cu's and Ag's filled d levels too high, so such a compound's gap is typically 1 to 2 eV too narrow, and can close."], "caution": "Some of these results are doubtful; see the notes after them.", "structure": {"cell": {"a": 8.559, "b": 9.719, "c": 6.117, "beta": 125.13}, "sites": [["Ag", "4e", 0, 0.1296, 0.25], ["Ge", "4c", 0.25, 0.25, 0], ["F", "4e", 0, 0.6821, 0.25], ["F", "8f", 0.1588, 0.0887, 0.0122], ["F", "8f", 0.2378, 0.3068, 0.2651]], "relaxed_in": "r²SCAN", "starting_structure": "a calculated one from the Alexandria database"}, "values": {"bulk_modulus_GPa": 38.2, "shear_modulus_GPa": 11.9, "young_modulus_GPa": 32.3, "poisson_ratio": 0.36, "elastically_stable": true, "elastic_constants_GPa": {"C11": 74.8, "C12": 20.1, "C13": 53.5, "C22": 37.4, "C23": 24.9, "C33": 79.6, "C44": 14.2, "C55": 28.5, "C66": 3.4, "C15": 9.2, "C25": -2.7, "C35": 14.0, "C46": 2.0}, "density_g_per_cm3": 4.4, "hydrostatic_bulk_modulus_GPa": 33.2, "bulk_modulus_bounds_GPa": [33.2, 43.2], "shear_modulus_bounds_GPa": [8.3, 15.4], "universal_anisotropy_index": 4.6, "bulk_over_shear_modulus": 3.22, "young_moduli_along_x_y_z_GPa": [38.4, 27.4, 34.7], "linear_compressibilities_along_x_y_z_per_TPa": [6.51, 22.3, 1.32], "longitudinal_sound_speed_km_per_s": 3.51, "transverse_sound_speed_km_per_s": 1.64, "mean_sound_speed_km_per_s": 1.85, "debye_temperature_K": 224, "minimum_lattice_thermal_conductivity_W_per_m_K": 0.63}, "ground_state": {"method": "r²SCAN", "program": "dft", "energy_above_hull_meV_per_atom": 0, "magnetic_order": "none"}, "notes_on_the_results": {"notes": ["The crystal is so anisotropic that its polycrystal's shear modulus, and what follows from that, is only a rough guide."]}, "run_times": {"this_property": ["r²SCAN relaxation in a fixed cell for the elastic constants, 9 runs (14 atoms, 80 k-points): from 8 s (1 step) to 23 s (6 steps) on 16 vCPUs (AMD EPYC), summing to 2.2 min."]}}